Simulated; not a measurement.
{"material": "amorphous SiO₂/largely crystalline HfO₂ with an oxide layer of 50% Al and 50% La", "family": "dipole layers between amorphous silica and largely crystalline hafnia", "design": {"dopant": "Al", "codopant": "La", "share": 50}, "added_cations_1e14_per_cm2": {"Al": 3.63, "La": 3.63}, "method": "Learned potentials made this structure. NEP89 quenched the two films, and PET-MAD relaxed them, and then, with every mass set to 25 u, melted the middle of the stack at 5000 K, held it at 3200 K for 4.5 ps, cooled it to 1400 K in 9 ps and then to 100 K, and relaxed it. r²SCAN at 500 eV (PAW, Γ point, dipole correction) then relaxed it for up to 12 steps, towards 0.12 eV/Å. Atoms tagged 0 stayed where the potentials put them, and those tagged 2 moved as one body. The undoped stacks' and crystalline oxides' values were calculated beforehand in the DFT code, with the same PAW files. A threshold shift is the vacuum step of a blank, which is the same stack with a layer of HfO₂, less this stack's.", "check_against_measurements": "This method missed its check: for six elements, differences between mean shifts were 0.32 V off, where 0.25 was allowed and predicting no change gives 0.44. That supports a large change's direction, and not its size. The other quantities are unchecked. Measured with Al alone, in other stacks: +40 mV for each 10¹⁴/cm² (Suarez-Segovia et al., IEEE Electron Device Letters), and +0.12 V for 0.56 nm of its oxide (Zheng et al., IEEE Transactions on Electron Devices, 2022).", "limits": "There is no silicon channel, gate metal or fixed charge, and the layer was put at the interface by hand. The potentials have no explicit long-range electrostatics. PET-MAD's energies favour large dipoles more than r²SCAN's do, so it probably exaggerates differences between layers. The slab's free faces can set its gap. The melt's height is fixed by an assumed volume for each oxide, which the added thickness mostly repeats.", "note": "This is one small glass. Its step scatters from glass to glass by 0.6 to 1.2 V, depending on the layer, so only the mean of many is a prediction. A state's shares are as the DFT code divides it among the atoms, and another division would give other shares.", "zero_of_the_shifts": "The blank only adds HfO₂ to HfO₂, which should shift nothing, yet its vacuum step lies 0.26 ± 0.05 V from that of the stack with no layer, for an unknown cause. So the zero of these shifts is unsure by about that much, and those from the blank were mostly more negative than the measured ones.", "threshold_shift_of_all_cells_V": {"mean": -0.405, "standard_error": 0.08, "cells": 128, "mean_from_the_stack_with_no_layer": -0.14}, "r2SCAN": {"vacuum_step_hafnia_less_silica_eV": -1.931, "slab_gap_eV": 3.816, "highest_filled_state_shares": {"O": 0.94, "Si": 0.03, "Hf": 0.01, "La": 0.02, "Al": 0.0}, "lowest_empty_state_shares": {"O": 0.43, "Si": 0.0, "Hf": 0.57, "La": 0.0, "Al": 0.0}, "threshold_shift_V": 0.14, "largest_force_left_eV_per_angstrom": 0.114, "dopants": {"Al": {"effective_coordination_number": 4.02, "oxygen_bond_angstrom": 1.767, "share_of_its_oxygens_on_Si": 0.2, "share_of_its_oxygens_on_Hf": 0.87}, "La": {"effective_coordination_number": 5.35, "oxygen_bond_angstrom": 2.441, "share_of_its_oxygens_on_Si": 0.45, "share_of_its_oxygens_on_Hf": 0.65}}, "Si_O_Si_bridges": 43, "oxygens_on_one_Si": 10, "O_O_bonds": 0}, "structure_from_the_learned_potentials": {"cell_angstrom": [10.5, 10.5, 29.0], "elements": "O O Si O Si O Si O O O O Si O Si O O Si O O O O O O Si O O O O Si O O O Si Si Si O O Si O O Si O Si O O Si Si O O Si O Si Si O Si Si O O O O O O O O O O O Si O O Si Si Hf O O Hf O Hf Hf O O O O O O Hf O Hf O O O O O Hf Hf O Hf Hf O O Hf Hf O O Hf Hf Hf O O Hf O Hf O O O O O O Hf Hf O O O Hf O Hf O O O O O O O O O O O O Hf O O O Hf Hf O La O O La Al O O O Al La La Al O Al O O O O O", "tags": "11100011000100101010111111001111011110100100110001010000101110011011010122222211221222221121222212211121121121211122221212121121112111112112112111111111111111111111", "positions_angstrom": [[7.445, 3.109, 10.454], [3.146, 5.945, 9.953], [0.158, 4.926, 12.435], [10.055, 2.446, 9.032], [4.059, 4.326, 6.082], [10.076, 6.903, 7.874], [2.164, 6.832, 10.937], [7.12, 1.103, 12.046], [9.13, 8.247, 5.996], [6.52, 6.773, 7.837], [8.006, 0.011, 5.928], [4.286, 1.748, 12.162], [5.602, 4.932, 6.017], [1.937, 6.441, 5.774], [1.166, 7.474, 9.816], [5.473, 0.71, 6.665], [5.878, 6.328, 11.09], [7.048, 4.171, 8.069], [8.059, 3.407, 12.989], [9.766, 10.467, 7.781], [9.023, 0.425, 10.381], [5.706, 7.645, 10.089], [3.969, 1.123, 10.672], [3.873, 1.985, 9.297], [5.362, 2.505, 8.941], [9.81, 5.652, 13.606], [3.003, 5.303, 5.236], [2.064, 6.485, 7.4], [8.212, 10.486, 11.755], [5.728, 4.998, 10.143], [1.142, 4.449, 9.046], [3.51, 9.209, 17.983], [3.913, 1.186, 6.509], [8.385, 7.744, 11.243], [6.358, 3.7, 9.418], [7.486, 9.076, 11.627], [1.465, 5.762, 11.985], [9.46, 9.825, 6.291], [7.459, 6.432, 11.687], [7.665, 1.368, 8.122], [1.809, 9.397, 6.032], [8.254, 7.791, 9.605], [6.841, 5.403, 7.014], [6.835, 9.361, 8.041], [9.813, 7.952, 11.929], [0.314, 3.437, 10.024], [6.793, 7.977, 8.896], [0.389, 10.054, 5.507], [3.007, 0.001, 5.799], [7.707, 10.184, 14.692], [3.948, 2.685, 5.79], [2.766, 4.679, 8.992], [1.074, 7.456, 8.235], [0.328, 6.162, 5.47], [9.141, 1.09, 8.797], [9.542, 6.713, 6.348], [2.998, 2.555, 12.758], [3.537, 4.511, 7.563], [3.172, 3.336, 9.795], [5.44, 2.926, 12.189], [9.973, 4.406, 11.045], [3.166, 1.264, 7.954], [1.465, 8.93, 7.595], [0.633, 3.552, 13.251], [4.949, 6.189, 12.38], [2.218, 7.992, 5.27], [1.06, 2.36, 11.005], [7.046, 2.702, 11.966], [8.254, 5.712, 6.234], [2.769, 1.375, 17.707], [6.946, 0.243, 7.171], [1.421, 2.262, 12.576], [9.799, 8.817, 23.326], [2.796, 2.319, 21.757], [8.044, 4.723, 23.753], [8.048, 0.909, 22.238], [9.794, 2.322, 21.754], [4.546, 0.909, 22.241], [8.42, 4.644, 17.981], [3.991, 0.4, 19.985], [2.796, 7.567, 21.741], [1.047, 9.961, 23.758], [10.0, 0.738, 17.155], [8.05, 9.966, 23.759], [9.798, 5.04, 21.938], [6.298, 8.818, 23.33], [6.296, 10.294, 21.949], [1.049, 6.155, 22.221], [9.719, 3.233, 18.607], [9.888, 6.147, 18.001], [4.544, 9.965, 23.764], [6.238, 8.435, 18.257], [9.802, 7.568, 21.738], [2.798, 3.573, 23.339], [6.297, 3.576, 23.334], [8.045, 2.28, 23.71], [2.873, 2.122, 19.631], [9.796, 3.574, 23.336], [9.799, 10.294, 21.942], [2.313, 6.593, 14.953], [5.902, 2.381, 16.173], [7.919, 4.983, 14.268], [4.549, 2.278, 23.714], [2.188, 3.723, 18.468], [6.418, 6.819, 19.309], [1.047, 0.908, 22.236], [9.755, 1.397, 19.112], [7.021, 4.586, 19.486], [1.047, 7.519, 23.697], [10.08, 7.491, 19.542], [1.048, 4.717, 23.754], [2.772, 8.074, 16.296], [2.471, 6.472, 17.707], [8.954, 4.386, 15.896], [6.297, 5.041, 21.933], [8.05, 7.525, 23.692], [6.292, 2.32, 21.754], [2.799, 5.038, 21.94], [2.792, 5.436, 19.29], [8.048, 6.158, 22.219], [1.152, 6.102, 20.139], [4.549, 4.722, 23.755], [8.227, 6.754, 20.102], [2.797, 8.816, 23.329], [5.448, 1.519, 18.152], [6.596, 7.828, 16.298], [1.043, 2.274, 23.711], [4.413, 6.578, 19.969], [6.943, 6.594, 14.731], [0.892, 0.964, 13.372], [6.299, 7.571, 21.74], [1.18, 3.296, 15.948], [1.051, 1.232, 20.083], [7.947, 1.33, 20.004], [4.108, 3.434, 16.197], [4.708, 7.398, 16.016], [4.551, 7.524, 23.692], [7.058, 6.183, 17.455], [6.334, 2.707, 19.529], [2.797, 10.292, 21.945], [9.425, 9.042, 18.554], [3.098, 9.292, 14.738], [4.548, 6.157, 22.219], [3.108, 8.953, 19.985], [7.49, 1.196, 15.246], [1.059, 8.873, 13.269], [4.627, 0.557, 13.129], [7.207, 3.036, 17.537], [4.471, 5.501, 14.446], [2.592, 2.93, 16.865], [8.431, 9.208, 15.836], [6.298, 3.932, 14.914], [1.286, 8.788, 19.778], [4.624, 10.104, 14.522], [9.919, 2.094, 15.148], [0.59, 5.602, 16.049], [4.227, 0.334, 17.682], [8.787, 10.334, 13.404], [9.874, 9.461, 16.934], [0.715, 8.577, 16.179], [4.792, 0.548, 15.999], [4.404, 3.456, 19.852], [6.288, 9.363, 14.62], [2.574, 8.051, 11.883]]}, "structure_after_r2SCAN": {"cell_angstrom": [10.5, 10.5, 29.0], "elements": "O O Si O Si O Si O O O O Si O Si O O Si O O O O O O Si O O O O Si O O O Si Si Si O O Si O O Si O Si O O Si Si O O Si O Si Si O Si Si O O O O O O O O O O O Si O O Si Si Hf O O Hf O Hf Hf O O O O O O Hf O Hf O O O O O Hf Hf O Hf Hf O O Hf Hf O O Hf Hf Hf O O Hf O Hf O O O O O O Hf Hf O O O Hf O Hf O O O O O O O O O O O O Hf O O O Hf Hf O La O O La Al O O O Al La La Al O Al O O O O O", "tags": "11100011000100101010111111001111011110100100110001010000101110011011010122222211221222221121222212211121121121211122221212121121112111112112112111111111111111111111", "positions_angstrom": [[7.48, 3.147, 10.422], [3.157, 5.989, 9.908], [0.11, 5.024, 12.313], [10.055, 2.446, 9.032], [4.059, 4.326, 6.082], [10.076, 6.903, 7.874], [2.19, 6.877, 10.899], [6.983, 1.058, 11.846], [9.13, 8.247, 5.996], [6.52, 6.773, 7.837], [8.006, 0.011, 5.928], [4.241, 1.872, 12.106], [5.602, 4.932, 6.017], [1.937, 6.441, 5.774], [1.148, 7.495, 9.811], [5.473, 0.71, 6.665], [5.83, 6.324, 11.042], [7.048, 4.171, 8.069], [8.057, 3.27, 12.968], [9.766, 10.467, 7.781], [9.026, 0.405, 10.353], [5.695, 7.66, 10.077], [3.888, 1.151, 10.669], [3.855, 2.006, 9.288], [5.364, 2.485, 8.959], [9.686, 5.71, 13.438], [3.003, 5.303, 5.236], [2.064, 6.485, 7.4], [8.14, 10.48, 11.665], [5.716, 5.008, 10.093], [1.153, 4.47, 8.986], [3.338, 9.297, 17.785], [3.913, 1.186, 6.509], [8.353, 7.714, 11.24], [6.354, 3.696, 9.406], [7.452, 9.046, 11.594], [1.462, 5.806, 11.918], [9.46, 9.825, 6.291], [7.409, 6.4, 11.716], [7.665, 1.368, 8.122], [1.809, 9.397, 6.032], [8.241, 7.738, 9.608], [6.841, 5.403, 7.014], [6.835, 9.361, 8.041], [9.775, 7.937, 11.908], [0.295, 3.494, 9.962], [6.793, 7.977, 8.896], [0.389, 10.054, 5.507], [3.007, 0.001, 5.799], [7.553, 10.275, 14.525], [3.948, 2.685, 5.79], [2.772, 4.708, 8.976], [1.074, 7.456, 8.235], [0.328, 6.162, 5.47], [9.141, 1.09, 8.797], [9.542, 6.713, 6.348], [2.97, 2.705, 12.703], [3.537, 4.511, 7.563], [3.198, 3.381, 9.789], [5.433, 2.996, 12.054], [9.933, 4.495, 10.93], [3.166, 1.264, 7.954], [1.465, 8.93, 7.595], [0.585, 3.672, 13.144], [4.861, 6.186, 12.289], [2.218, 7.992, 5.27], [1.061, 2.445, 10.946], [7.024, 2.663, 11.891], [8.254, 5.712, 6.234], [2.58, 1.447, 17.439], [6.946, 0.243, 7.171], [1.399, 2.385, 12.516], [9.595, 8.967, 23.037], [2.592, 2.47, 21.468], [7.841, 4.874, 23.464], [7.844, 1.06, 21.949], [9.59, 2.472, 21.465], [4.343, 1.06, 21.952], [8.204, 4.801, 17.7], [3.803, 0.518, 19.684], [2.592, 7.718, 21.452], [0.844, 10.112, 23.469], [9.804, 0.891, 16.92], [7.847, 10.116, 23.47], [9.594, 5.19, 21.649], [6.094, 8.969, 23.041], [6.092, 10.445, 21.66], [0.845, 6.306, 21.932], [9.515, 3.41, 18.364], [9.661, 6.316, 17.705], [4.34, 10.115, 23.474], [6.091, 8.611, 18.04], [9.599, 7.718, 21.449], [2.594, 3.723, 23.05], [6.093, 3.726, 23.045], [7.841, 2.43, 23.421], [2.682, 2.26, 19.334], [9.592, 3.724, 23.047], [9.595, 10.444, 21.653], [2.116, 6.768, 14.734], [5.713, 2.468, 15.94], [7.735, 5.1, 13.978], [4.345, 2.428, 23.425], [1.987, 3.82, 18.18], [6.209, 6.989, 19.075], [0.844, 1.059, 21.947], [9.553, 1.577, 18.851], [6.839, 4.733, 19.244], [0.843, 7.67, 23.408], [9.871, 7.615, 19.258], [0.844, 4.868, 23.465], [2.585, 8.197, 16.118], [2.361, 6.534, 17.447], [8.733, 4.544, 15.64], [6.094, 5.191, 21.644], [7.846, 7.676, 23.403], [6.089, 2.471, 21.465], [2.595, 5.188, 21.651], [2.63, 5.506, 19.049], [7.844, 6.309, 21.93], [0.968, 6.226, 19.854], [4.345, 4.872, 23.466], [8.031, 6.882, 19.834], [2.593, 8.967, 23.04], [5.174, 1.757, 17.952], [6.439, 7.974, 16.094], [0.839, 2.425, 23.422], [4.206, 6.732, 19.718], [6.795, 6.678, 14.594], [0.831, 1.092, 13.286], [6.095, 7.721, 21.451], [0.962, 3.395, 15.732], [0.861, 1.396, 19.805], [7.74, 1.497, 19.736], [3.899, 3.493, 15.91], [4.543, 7.607, 15.78], [4.347, 7.675, 23.403], [6.786, 6.308, 17.242], [6.14, 2.893, 19.283], [2.593, 10.443, 21.656], [9.218, 9.198, 18.344], [2.93, 9.45, 14.575], [4.344, 6.307, 21.93], [2.881, 9.071, 19.74], [7.297, 1.28, 15.057], [1.045, 9.004, 13.112], [4.594, 0.752, 13.142], [6.996, 3.178, 17.287], [4.309, 5.605, 14.365], [2.384, 2.986, 16.587], [8.257, 9.318, 15.678], [6.135, 4.021, 14.662], [1.07, 8.914, 19.501], [4.509, 10.156, 14.413], [9.68, 2.233, 14.864], [0.42, 5.693, 15.799], [4.07, 0.428, 17.552], [8.7, 10.45, 13.297], [9.707, 9.618, 16.738], [0.556, 8.735, 16.011], [4.725, 0.546, 15.905], [4.159, 3.687, 19.604], [6.17, 9.425, 14.375], [2.615, 8.108, 11.812]]}, "run_times": ["melt and quench of 2 cells with the learned potential PET-MAD, 64 runs (164 atoms): 2,289 to 4,539 s each on 4 vCPUs (AMD EPYC, Intel Xeon).", "r²SCAN relaxation, 128 runs (164 atoms): 127 to 995 s each on 16 vCPUs (AMD EPYC, Intel Xeon).", "HSE06 single point, 4 runs (164 atoms): 463 to 758 s each on 16 vCPUs (AMD EPYC)."]}